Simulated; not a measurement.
{"formula": "Zr3Se", "space_group": "P4_2/n", "property": "orbital make-up of the electronic states", "method": {"name": "r²SCAN, with Löwdin's projections of the states", "program": "our DFT code", "known_error": "In our tests on 61 crystals, our DFT code and VASP agreed within 0.05 eV on a centre and 1 point on a share nine times in ten, but another choice of orbitals often changes a share by 10 to 60% of itself, and typically moves a centre by 0.1 eV, or by 0.3 for an early metal's d and 0.7 for a metal's p."}, "notes": ["Our DFT code projects the states on free atoms' orbitals, made orthogonal by Löwdin's method, and our own script averages over energy, so counts and shares are approximate.", "A shell's centre is the mean energy of the middle 80% of its filled states, over all its element's atoms, and its marks are the means around their 10% and 90% points. Its count includes its share of the bonds, so a formally empty shell has one too.", "Energies are from the Fermi level, and states are counted down to −17 eV. A shell may have gaps between its marks, so its centre is a mean and needn't be a level. Weight in a distant band can pull a mark far out, and the centre too.", "Densities of states are of both spins, and are converged to about 5%, except beside narrow peaks and in dips. Those at the Fermi level are averaged over about 0.1 eV, so beside a steep edge they take in its tail.", "The rest of the states lies in shells that aren't named, such as most elements' outer s, or in no orbital, as between the atoms. Most metals' empty p shells aren't projected on, so their neighbours' counts and shares take in part of that weight.", "These states are calculated without spin–orbit coupling, which would split Se 4p."], "values": {"filled_shells": {"Zr 4d": {"electrons_per_atom": 3.2, "centre_eV": -1.72, "lower_mark_eV": -5.5, "upper_mark_eV": -0.4}, "Se 4p": {"electrons_per_atom": 4.3, "centre_eV": -5.84, "lower_mark_eV": -6.7, "upper_mark_eV": -4.4}}, "states_at_the_fermi_level_per_eV_per_atom": 0.66, "mean_states_per_eV_per_atom_in_ranges_from_the_fermi_level": {"−1.5 to 0 eV": 0.96, "−0.3 to 0 eV": 0.66, "0 to 0.3 eV": 0.78, "0 to 1.5 eV": 0.77}, "shares_at_the_fermi_level_percent": {"Zr 4d": 86, "Se 4p": 2, "the rest": 12}, "states_at_the_fermi_level_per_eV_per_atom_of_its_element": {"Zr 4d": 0.76, "Se 4p": 0.057}}, "structure": {"origin_choice": 2, "cell": {"a": 10.951, "c": 5.499}, "sites": [["Zr", "8g", 0.0356, 0.5673, 0.2335], ["Zr", "8g", 0.1093, 0.2256, 0.035], ["Zr", "8g", 0.147, 0.6643, 0.7039], ["Se", "8g", 0.0437, 0.2129, 0.5399]], "relaxed_in": "r²SCAN", "starting_structure": "a calculated one from the Alexandria database"}, "ground_state": {"method": "r²SCAN", "program": "our DFT code", "energy_above_hull_meV_per_atom": 5, "magnetic_order": "none"}, "notes_on_the_results": {"notes": ["Within 1.5 eV of the Fermi level the density of states, per eV and atom and averaged over about 0.1 eV, is highest (1.26) at −1.20 eV. Within 1.5 eV of the Fermi level it is lowest (0.64) at +0.55 eV."]}, "run_times": {"this_property": ["Our DFT code, r²SCAN single point with density of states (32 atoms, 112 k-points, 432-point k-mesh for the density of states): 3.0 min on 16 vCPUs (AMD EPYC)."]}}